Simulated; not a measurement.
{"material": "amorphous Al₀.₆Zr₀.₄O₁.₄₆N₀.₁₆ on GaN", "family": "amorphous insulators on GaN and silicon carbide", "design": {"channel": "GaN", "host": "Al", "guest": "Zr", "share": 0.4, "nitrogen": 0.1}, "what": "one periodic stack of amorphous Al₀.₆Zr₀.₄O₁.₄₆N₀.₁₆ and GaN(0001), with two interfaces", "formula": "Al27Ga120Zr18H18N127O75", "method": "Quenched from the melt with the learned potential PET-MAD, and partly relaxed in r²SCAN with the channel's inner planes held. The barriers use this stack's line-up, HSE06 edges for the channel, and dielectric-dependent PBE0 edges for the vibrating glass. The channel is two mirrored halves, whose backs are capped with hydrogen and face each other across a gap.", "check_against_measurements": {"summary": "Barriers for holes were compared with 18 photoemission values from three groups, mostly of simple oxides on GaN. A change of insulator within one group's values was 0.63 eV off, against 1.03 eV for predicting no change, but among the metal oxides alone it was hardly better than predicting no change. Barriers for electrons failed the same check (1.6 eV off, no better than no change), and oxynitrides, the interface's own dipole and the other properties are unchecked.", "properties": {"barrier for holes": {"bar": "missed, with an error in a change of 0.63 eV, where 0.5 was allowed and predicting no change gives 1.03", "least_change_taken_as_resolved": "0.65 eV"}}, "failed": {"barrier for electrons": "an error in a change of 1.63 eV, against a bar of 0.50 and 1.60 for predicting no change"}}, "known_limit": "Against 12 measured cases on GaN and SiC, ten of this method's conduction edges were within about 0.8 eV, as often high as low. MgO's was about 3 eV too low, and that of an oxide of Al and Ti 1.5 eV too high. So a change in the barrier for electrons between insulators was no better than predicting none.", "caveats": ["By our own rule, a cell is partly crystallised if its cations' strongest Bragg peak is over half a perfect crystal's. Glassy ones have 0.15 to 0.4 of it, and some lie between.", "The hybrid's gaps of these glasses can miss those of real films by about 2 eV either way. Silica's is 9.9 eV against a measured 8.9 (Afanas'ev and Stesmans, 2000), and MgO's barriers on GaN are 2.3 eV for holes and 0.1 for electrons, against a measured 1.2 and 2.8 (Supardan and colleagues, 2019)."], "against_photoemission": "This very pair wasn't compared. In the check's Al₂O₃ on GaN, the insulator's conduction edge over the channel's valence edge is 0.13 eV above the median of 3 series of measurements (whose values span 0.8 eV), and the barrier for holes is within 0.1 eV of the median of 2 series of measurements (whose values span 0.8 eV). In the check's Al₀.₆₄Ti₀.₃₆O₁.₆₈ on GaN, the insulator's conduction edge over the channel's valence edge is 1.55 eV above one group's measured value, and the barrier for holes is 0.66 eV above one group's measured value. Nitrogen moves the valence edge, and this design may miss by another amount.", "quench_ps": 13.8, "partly_crystallised": false, "strongest_bragg_peak_of_the_cations": 0.209, "barriers_ev": {"electrons": 1.916, "holes": 0.689}, "r2scan_gap_at_one_k_point_ev": 1.639, "largest_force_left_ev_angstrom": 0.132, "structure_from_learned_potential": {"lattice_angstrom": [[9.567, 5.524, 0.0], [-9.567, 5.524, 0.0], [0.0, 0.0, 45.252]], "sites_fractional": [["Ga", 0.0057, 0.5029, 0.6177], ["Ga", 0.1617, 0.8277, 0.6249], ["Ga", 0.0009, 0.9984, 0.6191], ["Ga", 0.1691, 0.3361, 0.6173], ["Ga", 0.3341, 0.6725, 0.6177], ["Ga", 0.331, 0.1609, 0.6212], ["Ga", 0.5, 0.5011, 0.6159], ["Ga", 0.6654, 0.8375, 0.6202], ["Ga", 0.4976, 0.0042, 0.6215], ["Ga", 0.6613, 0.3296, 0.6206], ["Ga", 0.8288, 0.6632, 0.6251], ["Ga", 0.8372, 0.1696, 0.6166], ["N", 0.1691, 0.6729, 0.605], ["N", 0.3282, 0.994, 0.6064], ["N", 0.1679, 0.167, 0.6061], ["N", 0.3343, 0.5049, 0.6043], ["N", 0.5018, 0.8401, 0.6058], ["N", 0.495, 0.3298, 0.6052], ["N", 0.6696, 0.6714, 0.6068], ["N", 0.8339, 0.9988, 0.6053], ["N", 0.6661, 0.1666, 0.6063], ["N", 0.8314, 0.4989, 0.608], ["N", 0.9947, 0.8264, 0.6075], ["N", 0.0032, 0.3361, 0.6034], ["Ga", 0.1673, 0.6689, 0.5624], ["Ga", 0.3319, 0.998, 0.5635], ["Ga", 0.1674, 0.1663, 0.5627], ["Ga", 0.3332, 0.5008, 0.5616], ["Ga", 0.5007, 0.8351, 0.5627], ["Ga", 0.4987, 0.3315, 0.5623], ["Ga", 0.6691, 0.6686, 0.563], ["Ga", 0.8337, 0.9992, 0.5623], ["Ga", 0.6656, 0.1663, 0.5628], ["Ga", 0.8325, 0.5004, 0.5637], ["Ga", 0.9994, 0.831, 0.564], ["Ga", 0.0007, 0.3341, 0.5613], ["N", 0.0, 0.5, 0.5485], ["N", 0.1667, 0.8333, 0.5485], ["N", 0.0, 0.0, 0.5485], ["N", 0.1667, 0.3333, 0.5485], ["N", 0.3333, 0.6667, 0.5485], ["N", 0.3333, 0.1667, 0.5485], ["N", 0.5, 0.5, 0.5485], ["N", 0.6667, 0.8333, 0.5485], ["N", 0.5, 0.0, 0.5485], ["N", 0.6667, 0.3333, 0.5485], ["N", 0.8333, 0.6667, 0.5485], ["N", 0.8333, 0.1667, 0.5485], ["Ga", 0.0, 0.5, 0.5052], ["Ga", 0.1667, 0.8333, 0.5052], ["Ga", 0.0, 0.0, 0.5052], ["Ga", 0.1667, 0.3333, 0.5052], ["Ga", 0.3333, 0.6667, 0.5052], ["Ga", 0.3333, 0.1667, 0.5052], ["Ga", 0.5, 0.5, 0.5052], ["Ga", 0.6667, 0.8333, 0.5052], ["Ga", 0.5, 0.0, 0.5052], ["Ga", 0.6667, 0.3333, 0.5052], ["Ga", 0.8333, 0.6667, 0.5052], ["Ga", 0.8333, 0.1667, 0.5052], ["N", 0.1667, 0.6667, 0.4911], ["N", 0.3333, 1.0, 0.4911], ["N", 0.1667, 0.1667, 0.4911], ["N", 0.3333, 0.5, 0.4911], ["N", 0.5, 0.8333, 0.4911], ["N", 0.5, 0.3333, 0.4911], ["N", 0.6667, 0.6667, 0.4911], ["N", 0.8333, 1.0, 0.4911], ["N", 0.6667, 0.1667, 0.4911], ["N", 0.8333, 0.5, 0.4911], ["N", 0.0, 0.8333, 0.4911], ["N", 1.0, 0.3333, 0.4911], ["Ga", 0.1667, 0.6667, 0.4479], ["Ga", 0.3333, 1.0, 0.4479], ["Ga", 0.1667, 0.1667, 0.4479], ["Ga", 0.3333, 0.5, 0.4479], ["Ga", 0.5, 0.8333, 0.4479], ["Ga", 0.5, 0.3333, 0.4479], ["Ga", 0.6667, 0.6667, 0.4479], ["Ga", 0.8333, 1.0, 0.4479], ["Ga", 0.6667, 0.1667, 0.4479], ["Ga", 0.8333, 0.5, 0.4479], ["Ga", 0.0, 0.8333, 0.4479], ["Ga", 1.0, 0.3333, 0.4479], ["N", 0.0, 0.5, 0.4337], ["N", 0.1667, 0.8333, 0.4337], ["N", 0.0, 0.0, 0.4337], ["N", 0.1667, 0.3333, 0.4337], ["N", 0.3333, 0.6667, 0.4337], ["N", 0.3333, 0.1667, 0.4337], ["N", 0.5, 0.5, 0.4337], ["N", 0.6667, 0.8333, 0.4337], ["N", 0.5, 0.0, 0.4337], ["N", 0.6667, 0.3333, 0.4337], ["N", 0.8333, 0.6667, 0.4337], ["N", 0.8333, 0.1667, 0.4337], ["Ga", 0.0, 0.5, 0.3905], ["Ga", 0.1667, 0.8333, 0.3905], ["Ga", 0.0, 0.0, 0.3905], ["Ga", 0.1667, 0.3333, 0.3905], ["Ga", 0.3333, 0.6667, 0.3905], ["Ga", 0.3333, 0.1667, 0.3905], ["Ga", 0.5, 0.5, 0.3905], ["Ga", 0.6667, 0.8333, 0.3905], ["Ga", 0.5, 0.0, 0.3905], ["Ga", 0.6667, 0.3333, 0.3905], ["Ga", 0.8333, 0.6667, 0.3905], ["Ga", 0.8333, 0.1667, 0.3905], ["N", 0.1667, 0.6667, 0.3763], ["N", 0.3333, 1.0, 0.3763], ["N", 0.1667, 0.1667, 0.3763], ["N", 0.3333, 0.5, 0.3763], ["N", 0.5, 0.8333, 0.3763], ["N", 0.5, 0.3333, 0.3763], ["N", 0.6667, 0.6667, 0.3763], ["N", 0.8333, 1.0, 0.3763], ["N", 0.6667, 0.1667, 0.3763], ["N", 0.8333, 0.5, 0.3763], ["N", 0.0, 0.8333, 0.3763], ["N", 1.0, 0.3333, 0.3763], ["H", 0.3333, 1.0, 0.3538], ["H", 0.1667, 0.1667, 0.3538], ["H", 0.3333, 0.5, 0.3538], ["H", 0.5, 0.8333, 0.3538], ["H", 0.6667, 0.6667, 0.3538], ["H", 0.6667, 0.1667, 0.3538], ["H", 0.8333, 0.5, 0.3538], ["H", 0.0, 0.8333, 0.3538], ["H", 1.0, 0.3333, 0.3538], ["Ga", 0.001, 0.4965, 0.0017], ["Ga", 0.1634, 0.8258, 0.9978], ["Ga", 0.0058, 0.9986, 0.9991], ["Ga", 0.1604, 0.3251, 0.9983], ["Ga", 0.3324, 0.6659, 0.0003], ["Ga", 0.3318, 0.1686, 0.0044], ["Ga", 0.5029, 0.5051, 0.0032], ["Ga", 0.6673, 0.8356, 0.9997], ["Ga", 0.4982, 0.0012, 0.9915], ["Ga", 0.6646, 0.333, 0.0031], ["Ga", 0.838, 0.671, 0.9997], ["Ga", 0.8269, 0.1655, 0.9957], ["N", 0.1662, 0.6652, 0.015], ["N", 0.3335, 0.9965, 0.0108], ["N", 0.1625, 0.1647, 0.0158], ["N", 0.3293, 0.4958, 0.0131], ["N", 0.501, 0.8384, 0.0117], ["N", 0.5018, 0.3377, 0.0169], ["N", 0.6711, 0.6726, 0.0147], ["N", 0.8361, 0.0022, 0.0113], ["N", 0.6608, 0.1611, 0.0125], ["N", 0.8341, 0.502, 0.0136], ["N", 0.0031, 0.8324, 0.0145], ["N", 0.994, 0.3253, 0.0141], ["Ga", 0.1665, 0.6669, 0.0575], ["Ga", 0.3341, 0.9978, 0.056], ["Ga", 0.1651, 0.1666, 0.058], ["Ga", 0.3316, 0.4987, 0.0571], ["Ga", 0.5004, 0.8352, 0.0561], ["Ga", 0.5006, 0.3342, 0.059], ["Ga", 0.6682, 0.6684, 0.0578], ["Ga", 0.8346, 0.0014, 0.056], ["Ga", 0.6658, 0.164, 0.0562], ["Ga", 0.834, 0.501, 0.0574], ["Ga", 0.0011, 0.8336, 0.0572], ["Ga", 0.9988, 0.3312, 0.0569], ["N", 0.0, 0.5, 0.0715], ["N", 0.1667, 0.8333, 0.0715], ["N", 0.0, 0.0, 0.0715], ["N", 0.1667, 0.3333, 0.0715], ["N", 0.3333, 0.6667, 0.0715], ["N", 0.3333, 0.1667, 0.0715], ["N", 0.5, 0.5, 0.0715], ["N", 0.6667, 0.8333, 0.0715], ["N", 0.5, 0.0, 0.0715], ["N", 0.6667, 0.3333, 0.0715], ["N", 0.8333, 0.6667, 0.0715], ["N", 0.8333, 0.1667, 0.0715], ["Ga", 0.0, 0.5, 0.1148], ["Ga", 0.1667, 0.8333, 0.1148], ["Ga", 0.0, 0.0, 0.1148], ["Ga", 0.1667, 0.3333, 0.1148], ["Ga", 0.3333, 0.6667, 0.1148], ["Ga", 0.3333, 0.1667, 0.1148], ["Ga", 0.5, 0.5, 0.1148], ["Ga", 0.6667, 0.8333, 0.1148], ["Ga", 0.5, 0.0, 0.1148], ["Ga", 0.6667, 0.3333, 0.1148], ["Ga", 0.8333, 0.6667, 0.1148], ["Ga", 0.8333, 0.1667, 0.1148], ["N", 0.1667, 0.6667, 0.1289], ["N", 0.3333, 1.0, 0.1289], ["N", 0.1667, 0.1667, 0.1289], ["N", 0.3333, 0.5, 0.1289], ["N", 0.5, 0.8333, 0.1289], ["N", 0.5, 0.3333, 0.1289], ["N", 0.6667, 0.6667, 0.1289], ["N", 0.8333, 1.0, 0.1289], ["N", 0.6667, 0.1667, 0.1289], ["N", 0.8333, 0.5, 0.1289], ["N", 0.0, 0.8333, 0.1289], ["N", 1.0, 0.3333, 0.1289], ["Ga", 0.1667, 0.6667, 0.1722], ["Ga", 0.3333, 1.0, 0.1722], ["Ga", 0.1667, 0.1667, 0.1722], ["Ga", 0.3333, 0.5, 0.1722], ["Ga", 0.5, 0.8333, 0.1722], ["Ga", 0.5, 0.3333, 0.1722], ["Ga", 0.6667, 0.6667, 0.1722], ["Ga", 0.8333, 1.0, 0.1722], ["Ga", 0.6667, 0.1667, 0.1722], ["Ga", 0.8333, 0.5, 0.1722], ["Ga", 0.0, 0.8333, 0.1722], ["Ga", 1.0, 0.3333, 0.1722], ["N", 0.0, 0.5, 0.1863], ["N", 0.1667, 0.8333, 0.1863], ["N", 0.0, 0.0, 0.1863], ["N", 0.1667, 0.3333, 0.1863], ["N", 0.3333, 0.6667, 0.1863], ["N", 0.3333, 0.1667, 0.1863], ["N", 0.5, 0.5, 0.1863], ["N", 0.6667, 0.8333, 0.1863], ["N", 0.5, 0.0, 0.1863], ["N", 0.6667, 0.3333, 0.1863], ["N", 0.8333, 0.6667, 0.1863], ["N", 0.8333, 0.1667, 0.1863], ["Ga", 0.0, 0.5, 0.2296], ["Ga", 0.1667, 0.8333, 0.2296], ["Ga", 0.0, 0.0, 0.2296], ["Ga", 0.1667, 0.3333, 0.2296], ["Ga", 0.3333, 0.6667, 0.2296], ["Ga", 0.3333, 0.1667, 0.2296], ["Ga", 0.5, 0.5, 0.2296], ["Ga", 0.6667, 0.8333, 0.2296], ["Ga", 0.5, 0.0, 0.2296], ["Ga", 0.6667, 0.3333, 0.2296], ["Ga", 0.8333, 0.6667, 0.2296], ["Ga", 0.8333, 0.1667, 0.2296], ["N", 0.1667, 0.6667, 0.2437], ["N", 0.3333, 1.0, 0.2437], ["N", 0.1667, 0.1667, 0.2437], ["N", 0.3333, 0.5, 0.2437], ["N", 0.5, 0.8333, 0.2437], ["N", 0.5, 0.3333, 0.2437], ["N", 0.6667, 0.6667, 0.2437], ["N", 0.8333, 1.0, 0.2437], ["N", 0.6667, 0.1667, 0.2437], ["N", 0.8333, 0.5, 0.2437], ["N", 0.0, 0.8333, 0.2437], ["N", 1.0, 0.3333, 0.2437], ["H", 0.3333, 1.0, 0.2663], ["H", 0.1667, 0.1667, 0.2663], ["H", 0.3333, 0.5, 0.2663], ["H", 0.5, 0.8333, 0.2663], ["H", 0.6667, 0.6667, 0.2663], ["H", 0.6667, 0.1667, 0.2663], ["H", 0.8333, 0.5, 0.2663], ["H", 0.0, 0.8333, 0.2663], ["H", 1.0, 0.3333, 0.2663], ["O", 0.312, 0.1058, 0.6608], ["O", 0.7579, 0.7343, 0.7635], ["N", 0.6881, 0.3241, 0.9042], ["O", 0.2815, 0.7848, 0.9029], ["O", 0.0379, 0.0222, 0.8323], ["O", 0.4632, 0.4979, 0.8673], ["Zr", 0.2416, 0.4004, 0.8744], ["Al", 0.3425, 0.6914, 0.8806], ["O", 0.8419, 0.853, 0.7094], ["O", 0.8883, 0.1873, 0.6554], ["O", 0.2886, 0.5475, 0.9066], ["O", 0.2961, 0.8769, 0.767], ["Al", 0.6862, 0.2461, 0.7712], ["Zr", 0.2004, 0.1506, 0.9323], ["O", 0.3175, 0.3, 0.8084], ["Zr", 0.9595, 0.0388, 0.8735], ["O", 0.5849, 0.0646, 0.7653], ["Al", 0.0182, 0.3724, 0.7682], ["N", 0.5351, 0.8172, 0.8781], ["O", 0.1676, 0.6388, 0.7307], ["O", 0.1172, 0.2843, 0.9581], ["O", 0.7767, 0.615, 0.6657], ["O", 0.1608, 0.0532, 0.7138], ["Zr", 0.8796, 0.4622, 0.8881], ["O", 0.3745, 0.684, 0.6591], ["O", 0.3086, 0.0579, 0.8044], ["O", 0.0139, 0.4737, 0.9619], ["O", 0.0154, 0.4158, 0.9097], ["O", 0.7324, 0.0696, 0.8376], ["O", 0.9588, 0.6595, 0.9059], ["Zr", 0.6089, 0.7001, 0.8592], ["Al", 0.3684, 0.1951, 0.8306], ["Al", 0.5661, 0.9825, 0.8588], ["Al", 0.3083, 0.8972, 0.8075], ["O", 0.8819, 0.5751, 0.7882], ["Al", 0.4623, 0.3923, 0.7839], ["O", 0.9421, 0.6614, 0.7211], ["O", 0.6693, 0.8244, 0.9565], ["Al", 0.1494, 0.9802, 0.6775], ["O", 0.4639, 0.9304, 0.8248], ["O", 0.0313, 0.243, 0.8496], ["Zr", 0.8506, 0.0198, 0.6841], ["O", 0.6292, 0.3231, 0.9626], ["Al", 0.6661, 0.2203, 0.9383], ["Zr", 0.1008, 0.1806, 0.8076], ["O", 0.8142, 0.9989, 0.7771], ["Al", 0.8034, 0.6741, 0.7049], ["O", 0.4138, 0.3212, 0.9166], ["Al", 0.5897, 0.445, 0.6772], ["O", 0.8026, 0.0446, 0.8955], ["O", 0.8498, 0.3129, 0.7522], ["Zr", 0.2166, 0.2721, 0.7224], ["Al", 0.4509, 0.9265, 0.7425], ["O", 0.0607, 0.5078, 0.6561], ["Zr", 0.635, 0.9505, 0.7969], ["N", 0.93, 0.445, 0.8434], ["Al", 0.0168, 0.8294, 0.9386], ["Zr", 0.0566, 0.6837, 0.7679], ["O", 0.3416, 0.2354, 0.9672], ["Al", 0.4968, 0.8521, 0.6767], ["O", 0.3207, 0.2237, 0.865], ["O", 0.1928, 0.3724, 0.6583], ["O", 0.4948, 0.0043, 0.6637], ["O", 0.5494, 0.5267, 0.962], ["Al", 0.9863, 0.3157, 0.9428], ["O", 0.6111, 0.7677, 0.8151], ["O", 0.6475, 0.5187, 0.7139], ["Zr", 0.0611, 0.6265, 0.6926], ["Al", 0.4972, 0.3567, 0.9504], ["O", 0.6867, 0.6657, 0.9062], ["Al", 0.616, 0.6605, 0.7868], ["O", 0.7501, 0.5409, 0.8633], ["O", 0.3881, 0.0306, 0.7209], ["O", 0.5501, 0.2913, 0.837], ["O", 0.3386, 0.4978, 0.7087], ["O", 0.3728, 0.2682, 0.7518], ["Al", 0.4694, 0.1496, 0.6858], ["O", 0.629, 0.2517, 0.7151], ["O", 0.4459, 0.8086, 0.7136], ["Zr", 0.1703, 0.6248, 0.934], ["O", 0.4579, 0.5408, 0.7672], ["Al", 0.8788, 0.2577, 0.8307], ["O", 0.1262, 0.7744, 0.9574], ["O", 0.2524, 0.0128, 0.9204], ["O", 0.9341, 0.3934, 0.6987], ["O", 0.6043, 0.3499, 0.7694], ["O", 0.4787, 0.7964, 0.7671], ["Zr", 0.9061, 0.9179, 0.7533], ["Al", 0.6836, 0.6772, 0.9442], ["Zr", 0.7502, 0.4556, 0.8205], ["O", 0.7465, 0.2733, 0.8071], ["O", 0.1102, 0.2019, 0.8998], ["N", 0.8056, 0.1736, 0.9517], ["O", 0.8467, 0.7103, 0.9586], ["Al", 0.7898, 0.2557, 0.7156], ["O", 0.0567, 0.9896, 0.9602], ["Al", 0.38, 0.9678, 0.9136], ["O", 0.3207, 0.6717, 0.9606], ["Zr", 0.6692, 0.9664, 0.9274], ["O", 0.0598, 0.8706, 0.7641], ["O", 0.4906, 0.5038, 0.657], ["Zr", 0.2548, 0.0393, 0.754], ["Zr", 0.5351, 0.3556, 0.8797], ["O", 0.1058, 0.1219, 0.7635], ["O", 0.0361, 0.2107, 0.7009], ["O", 0.1681, 0.3897, 0.7501], ["Al", 0.1123, 0.5709, 0.8268], ["O", 0.4981, 0.0502, 0.8842], ["N", 0.128, 0.8061, 0.6669], ["Al", 0.3507, 0.5192, 0.6706], ["O", 0.7522, 0.083, 0.7096], ["O", 0.436, 0.2992, 0.6985], ["Al", 0.0227, 0.3374, 0.6741], ["O", 0.1116, 0.5371, 0.786], ["Zr", 0.3383, 0.6134, 0.7446], ["Al", 0.8531, 0.7237, 0.8884], ["O", 0.1512, 0.7444, 0.815], ["O", 0.6053, 0.3068, 0.6597], ["O", 0.9762, 0.2606, 0.7979], ["N", 0.5191, 0.0229, 0.9455], ["O", 0.0096, 0.9961, 0.6601], ["O", 0.8193, 0.8176, 0.8601], ["N", 0.2448, 0.5652, 0.8501], ["Al", 0.5494, 0.3459, 0.731], ["O", 0.6628, 0.8783, 0.6613], ["O", 0.9717, 0.8965, 0.9056], ["O", 0.6043, 0.5219, 0.808]]}, "structure_after_r2scan": {"lattice_angstrom": [[9.567, 5.524, 0.0], [-9.567, 5.524, 0.0], [0.0, 0.0, 45.252]], "sites_fractional": [["Ga", 0.0065, 0.5014, 0.6181], ["Ga", 0.1625, 0.8261, 0.6249], ["Ga", 0.0008, 0.997, 0.6195], ["Ga", 0.1703, 0.3356, 0.618], ["Ga", 0.3354, 0.6696, 0.6186], ["Ga", 0.3309, 0.1594, 0.6207], ["Ga", 0.5017, 0.4994, 0.6171], ["Ga", 0.6671, 0.8372, 0.6209], ["Ga", 0.4979, 0.0015, 0.6215], ["Ga", 0.6635, 0.3271, 0.6218], ["Ga", 0.83, 0.6617, 0.6252], ["Ga", 0.8389, 0.1686, 0.6174], ["N", 0.171, 0.6709, 0.6054], ["N", 0.3297, 0.9934, 0.6064], ["N", 0.1682, 0.1663, 0.6063], ["N", 0.3366, 0.5034, 0.6047], ["N", 0.5023, 0.8376, 0.6061], ["N", 0.4979, 0.3287, 0.606], ["N", 0.6701, 0.6702, 0.6073], ["N", 0.8347, 0.998, 0.6056], ["N", 0.6674, 0.1649, 0.6067], ["N", 0.832, 0.4972, 0.6083], ["N", 0.9958, 0.8258, 0.6075], ["N", 0.0045, 0.3349, 0.6037], ["Ga", 0.1678, 0.6689, 0.5627], ["Ga", 0.3321, 0.9979, 0.5635], ["Ga", 0.1672, 0.1664, 0.5628], ["Ga", 0.3336, 0.5008, 0.5619], ["Ga", 0.5007, 0.8347, 0.5629], ["Ga", 0.4993, 0.3316, 0.5627], ["Ga", 0.669, 0.6685, 0.5634], ["Ga", 0.8336, 0.9992, 0.5625], ["Ga", 0.6659, 0.1663, 0.563], ["Ga", 0.8325, 0.5001, 0.5638], ["Ga", 0.9995, 0.831, 0.564], ["Ga", 0.0008, 0.3339, 0.5615], ["N", 0.0, 0.5, 0.5485], ["N", 0.1667, 0.8333, 0.5485], ["N", 0.0, 0.0, 0.5485], ["N", 0.1667, 0.3333, 0.5485], ["N", 0.3333, 0.6667, 0.5485], ["N", 0.3333, 0.1667, 0.5485], ["N", 0.5, 0.5, 0.5485], ["N", 0.6667, 0.8333, 0.5485], ["N", 0.5, 0.0, 0.5485], ["N", 0.6667, 0.3333, 0.5485], ["N", 0.8333, 0.6667, 0.5485], ["N", 0.8333, 0.1667, 0.5485], ["Ga", 0.0, 0.5, 0.5052], ["Ga", 0.1667, 0.8333, 0.5052], ["Ga", 0.0, 0.0, 0.5052], ["Ga", 0.1667, 0.3333, 0.5052], ["Ga", 0.3333, 0.6667, 0.5052], ["Ga", 0.3333, 0.1667, 0.5052], ["Ga", 0.5, 0.5, 0.5052], ["Ga", 0.6667, 0.8333, 0.5052], ["Ga", 0.5, 0.0, 0.5052], ["Ga", 0.6667, 0.3333, 0.5052], ["Ga", 0.8333, 0.6667, 0.5052], ["Ga", 0.8333, 0.1667, 0.5052], ["N", 0.1667, 0.6667, 0.4911], ["N", 0.3333, 1.0, 0.4911], ["N", 0.1667, 0.1667, 0.4911], ["N", 0.3333, 0.5, 0.4911], ["N", 0.5, 0.8333, 0.4911], ["N", 0.5, 0.3333, 0.4911], ["N", 0.6667, 0.6667, 0.4911], ["N", 0.8333, 1.0, 0.4911], ["N", 0.6667, 0.1667, 0.4911], ["N", 0.8333, 0.5, 0.4911], ["N", 0.0, 0.8333, 0.4911], ["N", 1.0, 0.3333, 0.4911], ["Ga", 0.1667, 0.6667, 0.4479], ["Ga", 0.3333, 1.0, 0.4479], ["Ga", 0.1667, 0.1667, 0.4479], ["Ga", 0.3333, 0.5, 0.4479], ["Ga", 0.5, 0.8333, 0.4479], ["Ga", 0.5, 0.3333, 0.4479], ["Ga", 0.6667, 0.6667, 0.4479], ["Ga", 0.8333, 1.0, 0.4479], ["Ga", 0.6667, 0.1667, 0.4479], ["Ga", 0.8333, 0.5, 0.4479], ["Ga", 0.0, 0.8333, 0.4479], ["Ga", 1.0, 0.3333, 0.4479], ["N", 0.0, 0.5, 0.4337], ["N", 0.1667, 0.8333, 0.4337], ["N", 0.0, 0.0, 0.4337], ["N", 0.1667, 0.3333, 0.4337], ["N", 0.3333, 0.6667, 0.4337], ["N", 0.3333, 0.1667, 0.4337], ["N", 0.5, 0.5, 0.4337], ["N", 0.6667, 0.8333, 0.4337], ["N", 0.5, 0.0, 0.4337], ["N", 0.6667, 0.3333, 0.4337], ["N", 0.8333, 0.6667, 0.4337], ["N", 0.8333, 0.1667, 0.4337], ["Ga", 0.0, 0.5, 0.3905], ["Ga", 0.1667, 0.8333, 0.3905], ["Ga", 0.0, 0.0, 0.3905], ["Ga", 0.1667, 0.3333, 0.3905], ["Ga", 0.3333, 0.6667, 0.3905], ["Ga", 0.3333, 0.1667, 0.3905], ["Ga", 0.5, 0.5, 0.3905], ["Ga", 0.6667, 0.8333, 0.3905], ["Ga", 0.5, 0.0, 0.3905], ["Ga", 0.6667, 0.3333, 0.3905], ["Ga", 0.8333, 0.6667, 0.3905], ["Ga", 0.8333, 0.1667, 0.3905], ["N", 0.1667, 0.6667, 0.3763], ["N", 0.3333, 1.0, 0.3763], ["N", 0.1667, 0.1667, 0.3763], ["N", 0.3333, 0.5, 0.3763], ["N", 0.5, 0.8333, 0.3763], ["N", 0.5, 0.3333, 0.3763], ["N", 0.6667, 0.6667, 0.3763], ["N", 0.8333, 1.0, 0.3763], ["N", 0.6667, 0.1667, 0.3763], ["N", 0.8333, 0.5, 0.3763], ["N", 0.0, 0.8333, 0.3763], ["N", 1.0, 0.3333, 0.3763], ["H", 0.3333, 1.0, 0.3538], ["H", 0.1667, 0.1667, 0.3538], ["H", 0.3333, 0.5, 0.3538], ["H", 0.5, 0.8333, 0.3538], ["H", 0.6667, 0.6667, 0.3538], ["H", 0.6667, 0.1667, 0.3538], ["H", 0.8333, 0.5, 0.3538], ["H", 0.0, 0.8333, 0.3538], ["H", 1.0, 0.3333, 0.3538], ["Ga", 0.0011, 0.4974, 0.0009], ["Ga", 0.1628, 0.8266, 0.9984], ["Ga", 0.0053, 0.0008, 1.0], ["Ga", 0.1605, 0.3261, 0.9977], ["Ga", 0.3317, 0.6677, 0.0004], ["Ga", 0.3329, 0.1708, 0.0044], ["Ga", 0.5021, 0.505, 0.0029], ["Ga", 0.6655, 0.8358, 0.9989], ["Ga", 0.4985, 0.003, 0.9927], ["Ga", 0.6649, 0.3342, 0.003], ["Ga", 0.8363, 0.6722, 0.0002], ["Ga", 0.8254, 0.166, 0.9954], ["N", 0.1648, 0.6652, 0.0151], ["N", 0.3321, 0.9978, 0.0115], ["N", 0.1635, 0.1672, 0.0158], ["N", 0.3292, 0.497, 0.0129], ["N", 0.5006, 0.8385, 0.0122], ["N", 0.5029, 0.3393, 0.017], ["N", 0.6698, 0.6734, 0.0147], ["N", 0.8346, 0.0023, 0.0113], ["N", 0.6617, 0.1636, 0.0131], ["N", 0.8348, 0.5035, 0.0134], ["N", 0.0022, 0.8336, 0.0148], ["N", 0.9945, 0.3268, 0.0137], ["Ga", 0.1662, 0.6667, 0.0575], ["Ga", 0.3339, 0.9982, 0.0561], ["Ga", 0.1653, 0.1671, 0.058], ["Ga", 0.3313, 0.4988, 0.0568], ["Ga", 0.5005, 0.8353, 0.0561], ["Ga", 0.5008, 0.3344, 0.059], ["Ga", 0.6678, 0.6685, 0.0576], ["Ga", 0.8338, 0.0012, 0.0559], ["Ga", 0.6658, 0.1645, 0.0563], ["Ga", 0.8342, 0.5011, 0.0572], ["Ga", 0.001, 0.8337, 0.0574], ["Ga", 0.9988, 0.3313, 0.0565], ["N", 0.0, 0.5, 0.0715], ["N", 0.1667, 0.8333, 0.0715], ["N", 0.0, 0.0, 0.0715], ["N", 0.1667, 0.3333, 0.0715], ["N", 0.3333, 0.6667, 0.0715], ["N", 0.3333, 0.1667, 0.0715], ["N", 0.5, 0.5, 0.0715], ["N", 0.6667, 0.8333, 0.0715], ["N", 0.5, 0.0, 0.0715], ["N", 0.6667, 0.3333, 0.0715], ["N", 0.8333, 0.6667, 0.0715], ["N", 0.8333, 0.1667, 0.0715], ["Ga", 0.0, 0.5, 0.1148], ["Ga", 0.1667, 0.8333, 0.1148], ["Ga", 0.0, 0.0, 0.1148], ["Ga", 0.1667, 0.3333, 0.1148], ["Ga", 0.3333, 0.6667, 0.1148], ["Ga", 0.3333, 0.1667, 0.1148], ["Ga", 0.5, 0.5, 0.1148], ["Ga", 0.6667, 0.8333, 0.1148], ["Ga", 0.5, 0.0, 0.1148], ["Ga", 0.6667, 0.3333, 0.1148], ["Ga", 0.8333, 0.6667, 0.1148], ["Ga", 0.8333, 0.1667, 0.1148], ["N", 0.1667, 0.6667, 0.1289], ["N", 0.3333, 1.0, 0.1289], ["N", 0.1667, 0.1667, 0.1289], ["N", 0.3333, 0.5, 0.1289], ["N", 0.5, 0.8333, 0.1289], ["N", 0.5, 0.3333, 0.1289], ["N", 0.6667, 0.6667, 0.1289], ["N", 0.8333, 1.0, 0.1289], ["N", 0.6667, 0.1667, 0.1289], ["N", 0.8333, 0.5, 0.1289], ["N", 0.0, 0.8333, 0.1289], ["N", 1.0, 0.3333, 0.1289], ["Ga", 0.1667, 0.6667, 0.1722], ["Ga", 0.3333, 1.0, 0.1722], ["Ga", 0.1667, 0.1667, 0.1722], ["Ga", 0.3333, 0.5, 0.1722], ["Ga", 0.5, 0.8333, 0.1722], ["Ga", 0.5, 0.3333, 0.1722], ["Ga", 0.6667, 0.6667, 0.1722], ["Ga", 0.8333, 1.0, 0.1722], ["Ga", 0.6667, 0.1667, 0.1722], ["Ga", 0.8333, 0.5, 0.1722], ["Ga", 0.0, 0.8333, 0.1722], ["Ga", 1.0, 0.3333, 0.1722], ["N", 0.0, 0.5, 0.1863], ["N", 0.1667, 0.8333, 0.1863], ["N", 0.0, 0.0, 0.1863], ["N", 0.1667, 0.3333, 0.1863], ["N", 0.3333, 0.6667, 0.1863], ["N", 0.3333, 0.1667, 0.1863], ["N", 0.5, 0.5, 0.1863], ["N", 0.6667, 0.8333, 0.1863], ["N", 0.5, 0.0, 0.1863], ["N", 0.6667, 0.3333, 0.1863], ["N", 0.8333, 0.6667, 0.1863], ["N", 0.8333, 0.1667, 0.1863], ["Ga", 0.0, 0.5, 0.2296], ["Ga", 0.1667, 0.8333, 0.2296], ["Ga", 0.0, 0.0, 0.2296], ["Ga", 0.1667, 0.3333, 0.2296], ["Ga", 0.3333, 0.6667, 0.2296], ["Ga", 0.3333, 0.1667, 0.2296], ["Ga", 0.5, 0.5, 0.2296], ["Ga", 0.6667, 0.8333, 0.2296], ["Ga", 0.5, 0.0, 0.2296], ["Ga", 0.6667, 0.3333, 0.2296], ["Ga", 0.8333, 0.6667, 0.2296], ["Ga", 0.8333, 0.1667, 0.2296], ["N", 0.1667, 0.6667, 0.2437], ["N", 0.3333, 1.0, 0.2437], ["N", 0.1667, 0.1667, 0.2437], ["N", 0.3333, 0.5, 0.2437], ["N", 0.5, 0.8333, 0.2437], ["N", 0.5, 0.3333, 0.2437], ["N", 0.6667, 0.6667, 0.2437], ["N", 0.8333, 1.0, 0.2437], ["N", 0.6667, 0.1667, 0.2437], ["N", 0.8333, 0.5, 0.2437], ["N", 0.0, 0.8333, 0.2437], ["N", 1.0, 0.3333, 0.2437], ["H", 0.3333, 1.0, 0.2663], ["H", 0.1667, 0.1667, 0.2663], ["H", 0.3333, 0.5, 0.2663], ["H", 0.5, 0.8333, 0.2663], ["H", 0.6667, 0.6667, 0.2663], ["H", 0.6667, 0.1667, 0.2663], ["H", 0.8333, 0.5, 0.2663], ["H", 0.0, 0.8333, 0.2663], ["H", 1.0, 0.3333, 0.2663], ["O", 0.3101, 0.1066, 0.6606], ["O", 0.7488, 0.7402, 0.7654], ["N", 0.6814, 0.3138, 0.9036], ["O", 0.291, 0.7916, 0.9033], ["O", 0.0603, 0.0279, 0.8352], ["O", 0.4389, 0.472, 0.8672], ["Zr", 0.2196, 0.4064, 0.8756], ["Al", 0.3508, 0.6948, 0.8814], ["O", 0.8478, 0.8553, 0.7109], ["O", 0.8914, 0.186, 0.6562], ["O", 0.2847, 0.5522, 0.908], ["O", 0.3141, 0.8701, 0.7662], ["Al", 0.6887, 0.2549, 0.7695], ["Zr", 0.2082, 0.1526, 0.9329], ["O", 0.3034, 0.2849, 0.8123], ["Zr", 0.9629, 0.0309, 0.8742], ["O", 0.5967, 0.0626, 0.7664], ["Al", 0.0313, 0.3798, 0.7701], ["N", 0.5414, 0.7948, 0.8771], ["O", 0.1725, 0.6353, 0.7302], ["O", 0.1177, 0.2848, 0.9573], ["O", 0.7789, 0.6123, 0.6662], ["O", 0.1697, 0.0492, 0.7137], ["Zr", 0.8743, 0.4525, 0.8874], ["O", 0.3786, 0.6802, 0.6601], ["O", 0.3184, 0.0515, 0.8013], ["O", 0.0128, 0.4736, 0.9608], ["O", 0.0142, 0.403, 0.9077], ["O", 0.7422, 0.0736, 0.8398], ["O", 0.9581, 0.6446, 0.9052], ["Zr", 0.6128, 0.6735, 0.8567], ["Al", 0.3628, 0.174, 0.8297], ["Al", 0.5788, 0.9639, 0.8603], ["Al", 0.3227, 0.8947, 0.8068], ["O", 0.8919, 0.5772, 0.7872], ["Al", 0.4764, 0.4011, 0.7948], ["O", 0.9464, 0.6637, 0.721], ["O", 0.6611, 0.8224, 0.9559], ["Al", 0.1476, 0.9775, 0.6775], ["O", 0.4757, 0.9363, 0.8267], ["O", 0.0227, 0.2372, 0.8517], ["Zr", 0.8544, 0.0212, 0.6859], ["O", 0.6338, 0.3285, 0.9624], ["Al", 0.664, 0.217, 0.9391], ["Zr", 0.0884, 0.168, 0.8071], ["O", 0.8538, 0.0115, 0.7847], ["Al", 0.8069, 0.6762, 0.705], ["O", 0.416, 0.3194, 0.9161], ["Al", 0.5948, 0.441, 0.6789], ["O", 0.8118, 0.0379, 0.8976], ["O", 0.866, 0.313, 0.7551], ["Zr", 0.2177, 0.2641, 0.7256], ["Al", 0.4694, 0.9301, 0.7421], ["O", 0.0582, 0.5048, 0.6565], ["Zr", 0.6605, 0.9714, 0.7992], ["N", 0.9283, 0.4491, 0.8423], ["Al", 0.0146, 0.8357, 0.9416], ["Zr", 0.067, 0.6846, 0.7674], ["O", 0.3476, 0.2433, 0.9676], ["Al", 0.4997, 0.8499, 0.6773], ["O", 0.3704, 0.1539, 0.8671], ["O", 0.1953, 0.3741, 0.6589], ["O", 0.4915, 0.9989, 0.6637], ["O", 0.5498, 0.5284, 0.962], ["Al", 0.9842, 0.3135, 0.9424], ["O", 0.6203, 0.7898, 0.8178], ["O", 0.6502, 0.5243, 0.7149], ["Zr", 0.0643, 0.6261, 0.6929], ["Al", 0.502, 0.361, 0.9494], ["O", 0.6884, 0.6541, 0.9064], ["Al", 0.596, 0.6796, 0.7865], ["O", 0.7421, 0.5302, 0.863], ["O", 0.4071, 0.0337, 0.7202], ["O", 0.5383, 0.3164, 0.8286], ["O", 0.3448, 0.4925, 0.7104], ["O", 0.3776, 0.257, 0.7526], ["Al", 0.4598, 0.1411, 0.6847], ["O", 0.6541, 0.272, 0.7281], ["O", 0.4573, 0.8076, 0.7145], ["Zr", 0.1672, 0.6275, 0.9332], ["O", 0.4465, 0.5247, 0.7715], ["Al", 0.8812, 0.2626, 0.8316], ["O", 0.1213, 0.7746, 0.9582], ["O", 0.2637, 0.0161, 0.9236], ["O", 0.941, 0.3936, 0.7002], ["O", 0.6128, 0.3737, 0.7742], ["O", 0.5069, 0.7849, 0.7683], ["Zr", 0.9115, 0.9102, 0.7559], ["Al", 0.6812, 0.6789, 0.9438], ["Zr", 0.7534, 0.4606, 0.819], ["O", 0.7416, 0.2685, 0.807], ["O", 0.1312, 0.193, 0.8967], ["N", 0.8045, 0.1748, 0.952], ["O", 0.8445, 0.7154, 0.9594], ["Al", 0.8026, 0.2611, 0.7191], ["O", 0.0584, 0.9958, 0.9612], ["Al", 0.3882, 0.968, 0.9169], ["O", 0.3132, 0.6758, 0.961], ["Zr", 0.658, 0.9628, 0.9252], ["O", 0.0702, 0.8706, 0.7647], ["O", 0.4912, 0.495, 0.6583], ["Zr", 0.2687, 0.0384, 0.7535], ["Zr", 0.5282, 0.3402, 0.8788], ["O", 0.1151, 0.1214, 0.7628], ["O", 0.0407, 0.2085, 0.7016], ["O", 0.1728, 0.3874, 0.7514], ["Al", 0.113, 0.5775, 0.8269], ["O", 0.5428, 0.0231, 0.8939], ["N", 0.1307, 0.8057, 0.6668], ["Al", 0.3545, 0.5152, 0.6724], ["O", 0.755, 0.0867, 0.7109], ["O", 0.4525, 0.2949, 0.7002], ["Al", 0.0258, 0.3356, 0.6751], ["O", 0.1298, 0.5472, 0.7862], ["Zr", 0.3428, 0.6077, 0.7463], ["Al", 0.8571, 0.7185, 0.8896], ["O", 0.1589, 0.7508, 0.8144], ["O", 0.6137, 0.3013, 0.6618], ["O", 0.9897, 0.2769, 0.8008], ["N", 0.5181, 0.0245, 0.9495], ["O", 0.0077, 0.993, 0.6605], ["O", 0.8244, 0.8098, 0.8608], ["N", 0.2374, 0.5708, 0.8519], ["Al", 0.5544, 0.3571, 0.735], ["O", 0.6664, 0.8791, 0.6621], ["O", 0.9755, 0.8883, 0.9071], ["O", 0.6127, 0.5614, 0.813]]}, "definitions": "The barrier for holes is the channel's valence edge less the insulator's, and that for electrons is the insulator's conduction edge less the channel's. By our own rule, the glass's valence edge passes over one filled level for every 20 anions, which in oxides usually puts it 0.2 to 0.7 eV under the highest, and with nitrogen can put it further. Its conduction edge passes over up to as many empty levels that are spread over fewer than ten atoms.", "run_times": ["r²SCAN and HSE06 on the channel's crystal (4 atoms): 11 s on 16 vCPUs (Intel Xeon).", "melt, quench and vibrations of the glass with PET-MAD, 6 runs (118 atoms): 1,166 to 4,016 s each on 4 vCPUs (AMD EPYC, Intel Xeon).", "r²SCAN relaxation of the glass in the DFT code, 6 runs (118 atoms): 136 to 766 s each on 16 vCPUs (AMD EPYC, Intel Xeon).", "levels of the glass in the DFT code, once with HSE06 and twice with dielectric-dependent PBE0, 6 runs (118 atoms): 195 to 764 s each on 16 vCPUs (AMD EPYC, Intel Xeon).", "melt and quench of the insulator on the channel with PET-MAD, 10 runs (295 atoms): 1,204 to 1,750 s each on 16 vCPUs (AMD EPYC, Intel Xeon).", "r²SCAN relaxation of the stack in the DFT code, 10 runs (385 atoms): 396 to 827 s each on 16 vCPUs (Intel Xeon)."]}